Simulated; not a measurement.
{"formula": "Na3Ca3ReO8", "space_group": "R-3m", "property": "spin–orbit splittings at the band edges", "method": {"name": "r²SCAN with spin–orbit coupling", "program": "dft", "known_error": "In our tests on 11 semiconductors with no atom heavier than tellurium, r²SCAN's split-off energies were typically 5% under the measured ones (in Carrier and Wei, arXiv:cond-mat/0403409), while its gaps are usually too narrow, and its spin splittings have had only one test against measurement (Sakano et al., arXiv:1205.3005)."}, "notes": ["The bands, and so the gap, were made self-consistent with spin–orbit coupling, with no atom moved.", "The crystal has an inversion, which with time reversal keeps every level twofold, so no band's spins are split.", "Coordinates of k are in the reciprocal axes of the conventional cell.", "The remaining notes are on the crystal's structure and ground state.", "The gap in r²SCAN is typically 20 to 30% too narrow, by our tests.", "With spin–orbit coupling a gap in r²SCAN is usually too narrow, so it needn't be nearer the real one than the gap without."], "structure": {"cell": {"a": 6.684, "c": 16.302}, "sites": [["Na", "9d", 0.5, 0, 0.5], ["Ca", "9e", 0.5, 0, 0], ["Re", "3a", 0, 0, 0], ["O", "6c", 0, 0, 0.2606], ["O", "18h", 0.1343, 0.8657, 0.0656]], "relaxed_in": "r²SCAN", "starting_structure": "a calculated one from the Alexandria database"}, "values": {"r²SCAN_gap_without_the_coupling_eV": 1.81, "r²SCAN_gap_with_the_coupling_eV": 1.69, "valence_top_at": "Γ", "conduction_bottom_at": "Γ", "valence_spin_splitting_meV": 0, "valence_spin_splitting_coefficient_α_eV_Å": 0, "conduction_spin_splitting_meV": 0, "conduction_spin_splitting_coefficient_α_eV_Å": 0}, "ground_state": {"method": "r²SCAN", "program": "dft", "energy_above_hull_meV_per_atom": 47, "magnetic_order": "none"}, "notes_on_the_results": {"notes": ["Without the coupling, the valence edge at Γ has three levels within 123 meV. With it, the second pair of levels there lies 18 meV lower than the first, and the third 134 meV lower. The closest fit to one threefold level has a split-off energy of 29 meV. That doesn't count as a value, since unrelated levels can fit so small an energy by chance.", "Without the coupling, the conduction edge at the zone-boundary point k = (0, 0.5, 1) has three levels within 394 meV. With it, the second pair of levels there lies 287 meV higher than the first, and the third 726 meV higher. The closest fit to one threefold level has a split-off energy of 514 meV, with the reverse of the coupling's sign in p orbitals. That doesn't count as a value, since levels so far apart may be unrelated, and fit by chance."]}, "run_times": {"this_property": ["r²SCAN+SOC single point with band energies (15 atoms, 50 k-points, with a search for the band edges over many further k-points): 11 s on 16 vCPUs (Intel Xeon)."]}}